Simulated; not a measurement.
{"formula": "NbO(PO4)", "space_group": "P4/n", "property": "band gap", "method": {"name": "HSE06, without phonons or spin–orbit coupling, but for the values that name the coupling", "program": "dft", "known_error": "In our tests on 35 oxides of early transition metals to which it gave over 4 eV, HSE06's gap was always wider than the measured one, mostly an edge of absorption, by 1.0 eV on average."}, "notes": ["HSE06's band edges were sought on its k-mesh, at points where the ground state's bands lie at or near their edges, and where its own levels pointed to a narrower gap. So a place that symmetry doesn't fix is usually taken from those bands, and is only rough.", "Coordinates of k are in the reciprocal axes of the conventional cell."], "structure": {"origin_choice": 2, "cell": {"a": 6.419, "c": 4.103}, "sites": [["Nb", "2c", 0.25, 0.25, 0.2813], ["P", "2a", 0.25, 0.75, 0], ["O", "2c", 0.25, 0.25, 0.7097], ["O", "8g", 0.0561, 0.73, 0.786]], "relaxed_in": "r²SCAN", "starting_structure": "a measured one from the Crystallography Open Database"}, "values": {"band_gap_eV": 4.97, "gap_type": "indirect", "valence_top_at": "R", "conduction_bottom_at": "M", "least_direct_gap_eV": 5.2, "least_direct_gap_at": "near k = (0.29, 0.01, 0.5)", "band_gap_with_spin_orbit_eV": 4.97}, "ground_state": {"method": "r²SCAN", "program": "dft", "energy_above_hull_meV_per_atom": 0, "band_gap_eV": 3.82, "magnetic_order": "none"}, "notes_on_the_results": {"notes": ["Spin–orbit coupling doesn't change the gap in r²SCAN on this structure, and so is taken not to change HSE06's."]}, "run_times": {"this_property": ["HSE06 single point with band energies (14 atoms, 45 k-points, bands at 4 k-points): 68 s on 16 vCPUs (Intel Xeon).", "r²SCAN+SOC single point with band energies (14 atoms, 54 k-points, with a search for the band edges): 2.7 min on 16 vCPUs (Intel Xeon).", "Together these used 61 vCPU-minutes.", "Of these, the runs added for a study of the band edges with spin–orbit coupling used 43 vCPU-minutes."]}}